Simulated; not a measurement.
{"formula": "Fe4P3", "space_group": "C2/m", "property": "altermagnetism and spin splitting", "method": {"name": "r²SCAN", "program": "dft", "known_error": "Its classing of a given order agreed with a second analysis for all 137 antiferromagnets in our tests, so it is as sure as the calculated order and structure."}, "notes": ["These values belong to the calculated collinear order, which may well not be the real one, and another order would have others.", "In the calculated order, spins are parallel out to 2.62 Å, and opposed in all of the Fe3–Fe5 pairs at 2.64 Å and in none of the Fe1–Fe3 pairs at 2.87 Å. An element's sites are numbered as they come in the structure. The real crystal's pattern can be another.", "The remaining notes are on the crystal's structure and ground state.", "r²SCAN puts the magnetic metals Cr, Fe and Co too low in energy beside many of their compounds, so one that has been made can seem unstable, most of all where that element is among its competing phases.", "r²SCAN can give a metal moments that are too large, or that the real one lacks, and can choose the wrong order."], "values": {"is_altermagnet": false, "largest_spin_moment_within_a_sphere_μB": 2.42}, "structure": {"cell": {"a": 12.466, "b": 3.101, "c": 8.584, "beta": 99.83}, "sites": [["Fe", "2a", 0, 0, 0], ["Fe", "2c", 0, 0, 0.5], ["Fe", "4i", 0.2161, 0, 0.1795], ["Fe", "4i", 0.3436, 0, 0.566], ["Fe", "4i", 0.43, 0, 0.2578], ["P", "4i", 0.0621, 0, 0.2641], ["P", "4i", 0.1818, 0, 0.6506], ["P", "4i", 0.344, 0, 0.0069]], "relaxed_in": "r²SCAN", "starting_structure": "a guess, made by putting other elements into a known structure and scaling its cell"}, "ground_state": {"method": "r²SCAN", "program": "dft", "energy_above_hull_meV_per_atom": 64, "magnetic_order": "antiferromagnetic"}, "notes_on_the_results": {"notes": ["It isn't an altermagnet, since a translation takes one spin's atoms to the other's, which makes the two spins' bands the same at every k-point. None of the orders that were searched is one."]}}